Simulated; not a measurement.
{"material": "amorphous Ta₀.₆Zr₀.₄O₂.₃ on 4H-SiC", "family": "amorphous insulators on GaN and silicon carbide", "design": {"channel": "4H-SiC", "host": "Ta", "guest": "Zr", "share": 0.4, "nitrogen": 0}, "what": "one periodic stack of partly crystallised Ta₀.₆Zr₀.₄O₂.₃ and 4H-SiC(0001), with two interfaces", "formula": "Ta18Zr12C120H24O81Si120", "method": "Quenched from the melt with the learned potential PET-MAD, and partly relaxed in r²SCAN with the channel's inner planes held. The barriers use this stack's line-up, HSE06 edges for the channel, and dielectric-dependent PBE0 edges for the vibrating glass. The channel is two mirrored halves, whose backs are capped with hydrogen and face each other across a gap.", "check_against_measurements": {"summary": "Barriers for holes were compared with 18 photoemission values from three groups, mostly of simple oxides on GaN. A change of insulator within one group's values was 0.63 eV off, against 1.03 eV for predicting no change, but among the metal oxides alone it was hardly better than predicting no change. Barriers for electrons failed the same check (1.6 eV off, no better than no change), and oxynitrides, the interface's own dipole and the other properties are unchecked.", "properties": {"barrier for holes": {"bar": "missed, with an error in a change of 0.63 eV, where 0.5 was allowed and predicting no change gives 1.03", "least_change_taken_as_resolved": "0.65 eV"}}, "failed": {"barrier for electrons": "an error in a change of 1.63 eV, against a bar of 0.50 and 1.60 for predicting no change"}}, "known_limit": "Against 12 measured cases on GaN and SiC, ten of this method's conduction edges were within about 0.8 eV, as often high as low. MgO's was about 3 eV too low, and that of an oxide of Al and Ti 1.5 eV too high. So a change in the barrier for electrons between insulators was no better than predicting none.", "caveats": ["By our own rule, a cell is partly crystallised if its cations' strongest Bragg peak is over half a perfect crystal's. Glassy ones have 0.15 to 0.4 of it, and some lie between.", "The hybrid's gaps of these glasses can miss those of real films by about 2 eV either way. Silica's is 9.9 eV against a measured 8.9 (Afanas'ev and Stesmans, 2000), and MgO's barriers on GaN are 2.3 eV for holes and 0.1 for electrons, against a measured 1.2 and 2.8 (Supardan and colleagues, 2019)."], "quench_ps": 13.8, "partly_crystallised": true, "strongest_bragg_peak_of_the_cations": 0.54, "barriers_ev": {"electrons": 0.743, "holes": 1.606}, "r2scan_gap_at_one_k_point_ev": 2.873, "largest_force_left_ev_angstrom": 0.487, "structure_from_learned_potential": {"lattice_angstrom": [[9.228, 5.328, 0.0], [-9.228, 5.328, 0.0], [0.0, 0.0, 46.005]], "sites_fractional": [["Si", 0.0018, 0.5036, 0.5954], ["Si", 0.1669, 0.8363, 0.5952], ["Si", 0.9988, 0.0019, 0.5953], ["Si", 0.1636, 0.337, 0.5958], ["Si", 0.334, 0.6724, 0.5951], ["Si", 0.3316, 0.1707, 0.5965], ["Si", 0.5037, 0.5046, 0.5966], ["Si", 0.6663, 0.8361, 0.5954], ["Si", 0.4968, 0.0019, 0.595], ["Si", 0.6663, 0.3383, 0.5964], ["Si", 0.8329, 0.6681, 0.5957], ["Si", 0.832, 0.1684, 0.5955], ["C", 0.1675, 0.6703, 0.5815], ["C", 0.3313, 0.004, 0.582], ["C", 0.1659, 0.1707, 0.5825], ["C", 0.3345, 0.5033, 0.5834], ["C", 0.4998, 0.8366, 0.5816], ["C", 0.499, 0.3363, 0.5827], ["C", 0.6675, 0.669, 0.582], ["C", 0.8325, 0.0018, 0.5817], ["C", 0.6649, 0.1698, 0.5831], ["C", 0.8341, 0.5022, 0.5823], ["C", 0.9995, 0.8348, 0.5824], ["C", 0.9987, 0.3361, 0.5816], ["Si", 0.1668, 0.6673, 0.5407], ["Si", 0.3328, 0.0008, 0.5409], ["Si", 0.1666, 0.1675, 0.5412], ["Si", 0.3337, 0.5004, 0.5414], ["Si", 0.4999, 0.8338, 0.5408], ["Si", 0.4997, 0.3339, 0.5413], ["Si", 0.6668, 0.6668, 0.541], ["Si", 0.8331, 0.0002, 0.5409], ["Si", 0.6663, 0.1674, 0.5414], ["Si", 0.8334, 0.5002, 0.5411], ["Si", 0.9997, 0.8333, 0.5411], ["Si", 0.9997, 0.3337, 0.5409], ["C", 0.1667, 0.5, 0.5274], ["C", 0.3333, 0.8333, 0.5274], ["C", 0.1667, 1.0, 0.5274], ["C", 0.3333, 0.3333, 0.5274], ["C", 0.5, 0.6667, 0.5274], ["C", 0.5, 0.1667, 0.5274], ["C", 0.6667, 0.5, 0.5274], ["C", 0.8333, 0.8333, 0.5274], ["C", 0.6667, 1.0, 0.5274], ["C", 0.8333, 0.3333, 0.5274], ["C", 0.0, 0.6667, 0.5274], ["C", 0.0, 0.1667, 0.5274], ["Si", 0.1667, 0.5, 0.4862], ["Si", 0.3333, 0.8333, 0.4862], ["Si", 0.1667, 1.0, 0.4862], ["Si", 0.3333, 0.3333, 0.4862], ["Si", 0.5, 0.6667, 0.4862], ["Si", 0.5, 0.1667, 0.4862], ["Si", 0.6667, 0.5, 0.4862], ["Si", 0.8333, 0.8333, 0.4862], ["Si", 0.6667, 1.0, 0.4862], ["Si", 0.8333, 0.3333, 0.4862], ["Si", 0.0, 0.6667, 0.4862], ["Si", 0.0, 0.1667, 0.4862], ["C", 0.1667, 0.6667, 0.4725], ["C", 0.3333, 0.0, 0.4725], ["C", 0.1667, 0.1667, 0.4725], ["C", 0.3333, 0.5, 0.4725], ["C", 0.5, 0.8333, 0.4725], ["C", 0.5, 0.3333, 0.4725], ["C", 0.6667, 0.6667, 0.4725], ["C", 0.8333, 0.0, 0.4725], ["C", 0.6667, 0.1667, 0.4725], ["C", 0.8333, 0.5, 0.4725], ["C", 0.0, 0.8333, 0.4725], ["C", 0.0, 0.3333, 0.4725], ["Si", 0.1667, 0.6667, 0.4315], ["Si", 0.3333, 0.0, 0.4315], ["Si", 0.1667, 0.1667, 0.4315], ["Si", 0.3333, 0.5, 0.4315], ["Si", 0.5, 0.8333, 0.4315], ["Si", 0.5, 0.3333, 0.4315], ["Si", 0.6667, 0.6667, 0.4315], ["Si", 0.8333, 0.0, 0.4315], ["Si", 0.6667, 0.1667, 0.4315], ["Si", 0.8333, 0.5, 0.4315], ["Si", 0.0, 0.8333, 0.4315], ["Si", 0.0, 0.3333, 0.4315], ["C", 1.0, 0.5, 0.4179], ["C", 0.1667, 0.8333, 0.4179], ["C", 0.0, 0.0, 0.4179], ["C", 0.1667, 0.3333, 0.4179], ["C", 0.3333, 0.6667, 0.4179], ["C", 0.3333, 0.1667, 0.4179], ["C", 0.5, 0.5, 0.4179], ["C", 0.6667, 0.8333, 0.4179], ["C", 0.5, 1.0, 0.4179], ["C", 0.6667, 0.3333, 0.4179], ["C", 0.8333, 0.6667, 0.4179], ["C", 0.8333, 0.1667, 0.4179], ["Si", 1.0, 0.5, 0.3768], ["Si", 0.1667, 0.8333, 0.3768], ["Si", 0.0, 0.0, 0.3768], ["Si", 0.1667, 0.3333, 0.3768], ["Si", 0.3333, 0.6667, 0.3768], ["Si", 0.3333, 0.1667, 0.3768], ["Si", 0.5, 0.5, 0.3768], ["Si", 0.6667, 0.8333, 0.3768], ["Si", 0.5, 1.0, 0.3768], ["Si", 0.6667, 0.3333, 0.3768], ["Si", 0.8333, 0.6667, 0.3768], ["Si", 0.8333, 0.1667, 0.3768], ["C", 0.1667, 0.6667, 0.3631], ["C", 0.3333, 0.0, 0.3631], ["C", 0.1667, 0.1667, 0.3631], ["C", 0.3333, 0.5, 0.3631], ["C", 0.5, 0.8333, 0.3631], ["C", 0.5, 0.3333, 0.3631], ["C", 0.6667, 0.6667, 0.3631], ["C", 0.8333, 0.0, 0.3631], ["C", 0.6667, 0.1667, 0.3631], ["C", 0.8333, 0.5, 0.3631], ["C", 0.0, 0.8333, 0.3631], ["C", 0.0, 0.3333, 0.3631], ["H", 0.1667, 0.6667, 0.3398], ["H", 0.3333, 0.0, 0.3398], ["H", 0.1667, 0.1667, 0.3398], ["H", 0.3333, 0.5, 0.3398], ["H", 0.5, 0.8333, 0.3398], ["H", 0.5, 0.3333, 0.3398], ["H", 0.6667, 0.6667, 0.3398], ["H", 0.8333, 0.0, 0.3398], ["H", 0.6667, 0.1667, 0.3398], ["H", 0.8333, 0.5, 0.3398], ["H", 0.0, 0.8333, 0.3398], ["H", 0.0, 0.3333, 0.3398], ["Si", 0.0039, 0.5028, 0.0004], ["Si", 0.1656, 0.8364, 0.0001], ["Si", 0.9985, 0.0042, 0.9985], ["Si", 0.1658, 0.3341, 0.0001], ["Si", 0.3377, 0.6709, 0.0007], ["Si", 0.3342, 0.1662, 0.9991], ["Si", 0.5017, 0.5013, 0.0001], ["Si", 0.6663, 0.8353, 0.9998], ["Si", 0.494, 0.0018, 0.9976], ["Si", 0.6663, 0.3352, 0.001], ["Si", 0.8318, 0.6665, 0.0005], ["Si", 0.831, 0.1669, 0.0], ["C", 0.1694, 0.6701, 0.0137], ["C", 0.3314, 0.0004, 0.0138], ["C", 0.1675, 0.1685, 0.0128], ["C", 0.3339, 0.5009, 0.0133], ["C", 0.5012, 0.8383, 0.013], ["C", 0.4991, 0.3344, 0.0139], ["C", 0.6666, 0.6683, 0.0137], ["C", 0.8319, 0.0007, 0.0136], ["C", 0.6633, 0.1661, 0.0128], ["C", 0.8358, 0.5016, 0.0138], ["C", 0.9979, 0.8356, 0.013], ["C", 0.9998, 0.3345, 0.0137], ["Si", 0.1673, 0.6675, 0.0548], ["Si", 0.3332, 0.0001, 0.0545], ["Si", 0.1668, 0.1669, 0.0542], ["Si", 0.3334, 0.4998, 0.0546], ["Si", 0.5003, 0.8349, 0.0544], ["Si", 0.4994, 0.3332, 0.0547], ["Si", 0.6668, 0.6671, 0.0548], ["Si", 0.8331, 0.9999, 0.0545], ["Si", 0.6655, 0.1659, 0.0542], ["Si", 0.834, 0.5002, 0.0548], ["Si", 0.9996, 0.8341, 0.0544], ["Si", 0.9999, 0.3334, 0.0547], ["C", 0.1667, 0.5, 0.0683], ["C", 0.3333, 0.8333, 0.0683], ["C", 0.1667, 1.0, 0.0683], ["C", 0.3333, 0.3333, 0.0683], ["C", 0.5, 0.6667, 0.0683], ["C", 0.5, 0.1667, 0.0683], ["C", 0.6667, 0.5, 0.0683], ["C", 0.8333, 0.8333, 0.0683], ["C", 0.6667, 1.0, 0.0683], ["C", 0.8333, 0.3333, 0.0683], ["C", 0.0, 0.6667, 0.0683], ["C", 0.0, 0.1667, 0.0683], ["Si", 0.1667, 0.5, 0.1095], ["Si", 0.3333, 0.8333, 0.1095], ["Si", 0.1667, 1.0, 0.1095], ["Si", 0.3333, 0.3333, 0.1095], ["Si", 0.5, 0.6667, 0.1095], ["Si", 0.5, 0.1667, 0.1095], ["Si", 0.6667, 0.5, 0.1095], ["Si", 0.8333, 0.8333, 0.1095], ["Si", 0.6667, 1.0, 0.1095], ["Si", 0.8333, 0.3333, 0.1095], ["Si", 0.0, 0.6667, 0.1095], ["Si", 0.0, 0.1667, 0.1095], ["C", 0.1667, 0.6667, 0.1232], ["C", 0.3333, 0.0, 0.1232], ["C", 0.1667, 0.1667, 0.1232], ["C", 0.3333, 0.5, 0.1232], ["C", 0.5, 0.8333, 0.1232], ["C", 0.5, 0.3333, 0.1232], ["C", 0.6667, 0.6667, 0.1232], ["C", 0.8333, 0.0, 0.1232], ["C", 0.6667, 0.1667, 0.1232], ["C", 0.8333, 0.5, 0.1232], ["C", 0.0, 0.8333, 0.1232], ["C", 0.0, 0.3333, 0.1232], ["Si", 0.1667, 0.6667, 0.1642], ["Si", 0.3333, 0.0, 0.1642], ["Si", 0.1667, 0.1667, 0.1642], ["Si", 0.3333, 0.5, 0.1642], ["Si", 0.5, 0.8333, 0.1642], ["Si", 0.5, 0.3333, 0.1642], ["Si", 0.6667, 0.6667, 0.1642], ["Si", 0.8333, 0.0, 0.1642], ["Si", 0.6667, 0.1667, 0.1642], ["Si", 0.8333, 0.5, 0.1642], ["Si", 0.0, 0.8333, 0.1642], ["Si", 0.0, 0.3333, 0.1642], ["C", 1.0, 0.5, 0.1778], ["C", 0.1667, 0.8333, 0.1778], ["C", 0.0, 0.0, 0.1778], ["C", 0.1667, 0.3333, 0.1778], ["C", 0.3333, 0.6667, 0.1778], ["C", 0.3333, 0.1667, 0.1778], ["C", 0.5, 0.5, 0.1778], ["C", 0.6667, 0.8333, 0.1778], ["C", 0.5, 1.0, 0.1778], ["C", 0.6667, 0.3333, 0.1778], ["C", 0.8333, 0.6667, 0.1778], ["C", 0.8333, 0.1667, 0.1778], ["Si", 1.0, 0.5, 0.2189], ["Si", 0.1667, 0.8333, 0.2189], ["Si", 0.0, 0.0, 0.2189], ["Si", 0.1667, 0.3333, 0.2189], ["Si", 0.3333, 0.6667, 0.2189], ["Si", 0.3333, 0.1667, 0.2189], ["Si", 0.5, 0.5, 0.2189], ["Si", 0.6667, 0.8333, 0.2189], ["Si", 0.5, 1.0, 0.2189], ["Si", 0.6667, 0.3333, 0.2189], ["Si", 0.8333, 0.6667, 0.2189], ["Si", 0.8333, 0.1667, 0.2189], ["C", 0.1667, 0.6667, 0.2326], ["C", 0.3333, 0.0, 0.2326], ["C", 0.1667, 0.1667, 0.2326], ["C", 0.3333, 0.5, 0.2326], ["C", 0.5, 0.8333, 0.2326], ["C", 0.5, 0.3333, 0.2326], ["C", 0.6667, 0.6667, 0.2326], ["C", 0.8333, 0.0, 0.2326], ["C", 0.6667, 0.1667, 0.2326], ["C", 0.8333, 0.5, 0.2326], ["C", 0.0, 0.8333, 0.2326], ["C", 0.0, 0.3333, 0.2326], ["H", 0.1667, 0.6667, 0.2559], ["H", 0.3333, 0.0, 0.2559], ["H", 0.1667, 0.1667, 0.2559], ["H", 0.3333, 0.5, 0.2559], ["H", 0.5, 0.8333, 0.2559], ["H", 0.5, 0.3333, 0.2559], ["H", 0.6667, 0.6667, 0.2559], ["H", 0.8333, 0.0, 0.2559], ["H", 0.6667, 0.1667, 0.2559], ["H", 0.8333, 0.5, 0.2559], ["H", 0.0, 0.8333, 0.2559], ["H", 0.0, 0.3333, 0.2559], ["Ta", 0.8158, 0.295, 0.7779], ["O", 0.8329, 0.661, 0.6317], ["O", 0.6245, 0.1791, 0.788], ["O", 0.1683, 0.8327, 0.6313], ["O", 0.6196, 0.7191, 0.8226], ["Ta", 0.2321, 0.3115, 0.8287], ["Zr", 0.327, 0.9073, 0.8192], ["O", 0.0262, 0.5199, 0.9646], ["O", 0.2265, 0.5071, 0.8045], ["O", 0.9721, 0.8447, 0.6879], ["O", 0.6615, 0.3477, 0.9658], ["O", 0.1923, 0.9007, 0.8554], ["Zr", 0.6287, 0.0447, 0.8778], ["O", 0.434, 0.4282, 0.8252], ["O", 0.1514, 0.1946, 0.6854], ["O", 0.0382, 0.7875, 0.8998], ["Zr", 0.9673, 0.1346, 0.6571], ["O", 0.4831, 0.3091, 0.9195], ["O", 0.4887, 0.8439, 0.6786], ["O", 0.1611, 0.2155, 0.7944], ["O", 0.3702, 0.7472, 0.7304], ["O", 0.0068, 0.0557, 0.7393], ["O", 0.6646, 0.3589, 0.6316], ["O", 0.3479, 0.6643, 0.9649], ["O", 0.9854, 0.5956, 0.8155], ["Ta", 0.1525, 0.4953, 0.66], ["O", 0.5703, 0.1429, 0.909], ["O", 0.3331, 0.6785, 0.6314], ["O", 0.2534, 0.7055, 0.8446], ["O", 0.2835, 0.1201, 0.7453], ["O", 0.0128, 0.3404, 0.6819], ["Ta", 0.1936, 0.7584, 0.881], ["Zr", 0.1055, 0.0193, 0.7748], ["Zr", 0.9952, 0.7154, 0.6631], ["O", 0.8361, 0.5276, 0.6799], ["Ta", 0.4048, 0.0841, 0.9304], ["O", 0.9462, 0.7986, 0.7497], ["Zr", 0.0244, 0.2349, 0.7212], ["O", 0.1079, 0.6309, 0.762], ["O", 0.8155, 0.4755, 0.9172], ["Ta", 0.8765, 0.3623, 0.894], ["O", 0.4735, 0.9878, 0.6302], ["Ta", 0.7993, 0.8868, 0.8297], ["O", 0.977, 0.0359, 0.9027], ["O", 0.3423, 0.158, 0.9641], ["Ta", 0.1973, 0.514, 0.9384], ["O", 0.1489, 0.3431, 0.6318], ["O", 0.8278, 0.6515, 0.9645], ["Ta", 0.3479, 0.8638, 0.6597], ["Ta", 0.5511, 0.7202, 0.9303], ["Ta", 0.5682, 0.5568, 0.7955], ["O", 0.4726, 0.0013, 0.9623], ["Ta", 0.9616, 0.6668, 0.7774], ["O", 0.183, 0.4058, 0.7386], ["Zr", 0.5243, 0.6892, 0.6613], ["O", 0.7595, 0.0154, 0.8481], ["O", 0.9357, 0.3293, 0.8097], ["O", 0.3485, 0.8885, 0.903], ["O", 0.5268, 0.3789, 0.7721], ["Ta", 0.6316, 0.4591, 0.9368], ["O", 0.1697, 0.6793, 0.6755], ["Zr", 0.3182, 0.1759, 0.6748], ["O", 0.8187, 0.1667, 0.9062], ["Zr", 0.9667, 0.156, 0.9354], ["O", 0.3276, 0.1752, 0.6321], ["Zr", 0.2676, 0.5835, 0.7613], ["O", 0.9093, 0.9647, 0.7968], ["O", 0.5161, 0.5097, 0.9643], ["O", 0.4253, 0.8532, 0.7854], ["O", 0.8623, 0.2165, 0.7466], ["O", 0.3248, 0.528, 0.6761], ["O", 0.0237, 0.5294, 0.8714], ["O", 0.4785, 0.6145, 0.7692], ["O", 0.8376, 0.1661, 0.6306], ["O", 0.9958, 0.0218, 0.9636], ["O", 0.8308, 0.4607, 0.7632], ["O", 0.0588, 0.363, 0.9141], ["O", 0.0204, 0.5156, 0.6309], ["O", 0.6565, 0.6362, 0.9168], ["O", 0.5219, 0.5187, 0.6328], ["O", 0.3622, 0.5685, 0.9158], ["O", 0.4865, 0.0007, 0.8457], ["O", 0.7547, 0.2779, 0.8642], ["Ta", 0.4554, 0.1825, 0.7663], ["O", 0.1175, 0.8521, 0.7939], ["O", 0.1505, 0.8304, 0.9645], ["Zr", 0.9984, 0.6854, 0.9388], ["O", 0.6636, 0.6526, 0.6829], ["O", 0.5127, 0.3414, 0.6842], ["O", 0.157, 0.3417, 0.9636], ["O", 0.8611, 0.0395, 0.6929], ["O", 1.0, 0.0055, 0.6307], ["Ta", 0.083, 0.5039, 0.8305], ["Ta", 0.0917, 0.9927, 0.8797], ["O", 0.5134, 0.0719, 0.7387], ["O", 0.5965, 0.8618, 0.9039], ["O", 0.8362, 0.1682, 0.965], ["Ta", 0.5172, 0.9017, 0.7484], ["O", 0.6559, 0.8259, 0.9641], ["O", 0.9224, 0.8647, 0.8549], ["O", 0.2431, 0.0589, 0.9082], ["O", 0.6549, 0.8269, 0.6304], ["O", 0.3437, 0.0927, 0.7992], ["O", 0.6801, 0.8836, 0.7394], ["Ta", 0.6637, 0.4854, 0.662], ["O", 0.3155, 0.9889, 0.6822], ["Zr", 0.8527, 0.875, 0.7194], ["O", 0.1252, 0.3686, 0.8524], ["O", 0.7684, 0.6318, 0.7919], ["O", 0.145, 0.6385, 0.9188], ["O", 0.1911, 0.1549, 0.8536]]}, "structure_after_r2scan": {"lattice_angstrom": [[9.228, 5.328, 0.0], [-9.228, 5.328, 0.0], [0.0, 0.0, 46.005]], "sites_fractional": [["Si", 0.0015, 0.5004, 0.5955], ["Si", 0.1665, 0.8331, 0.5952], ["Si", 0.9987, 0.999, 0.595], ["Si", 0.1631, 0.3334, 0.5954], ["Si", 0.3339, 0.6693, 0.595], ["Si", 0.3315, 0.1678, 0.5964], ["Si", 0.5033, 0.5017, 0.5965], ["Si", 0.6661, 0.8334, 0.5955], ["Si", 0.4968, 0.9989, 0.595], ["Si", 0.6655, 0.3349, 0.596], ["Si", 0.8324, 0.6649, 0.5957], ["Si", 0.8314, 0.1657, 0.5954], ["C", 0.1673, 0.6674, 0.5816], ["C", 0.3314, 0.0014, 0.5821], ["C", 0.1658, 0.1678, 0.5823], ["C", 0.3341, 0.5006, 0.5833], ["C", 0.4999, 0.8342, 0.5816], ["C", 0.4986, 0.3339, 0.5825], ["C", 0.6673, 0.6668, 0.5821], ["C", 0.8322, 0.9993, 0.5817], ["C", 0.6644, 0.1669, 0.5829], ["C", 0.8339, 0.4995, 0.5823], ["C", 0.9992, 0.832, 0.5824], ["C", 0.9982, 0.3333, 0.5816], ["Si", 0.1668, 0.6668, 0.5408], ["Si", 0.3328, 0.0003, 0.541], ["Si", 0.1666, 0.167, 0.5411], ["Si", 0.3337, 0.5, 0.5414], ["Si", 0.4999, 0.8334, 0.5408], ["Si", 0.4996, 0.3335, 0.5413], ["Si", 0.6669, 0.6665, 0.5411], ["Si", 0.833, 0.9996, 0.541], ["Si", 0.6662, 0.1668, 0.5413], ["Si", 0.8335, 0.4997, 0.5411], ["Si", 0.9996, 0.8328, 0.5411], ["Si", 0.9995, 0.3332, 0.5409], ["C", 0.1667, 0.5, 0.5274], ["C", 0.3333, 0.8333, 0.5274], ["C", 0.1667, 1.0, 0.5274], ["C", 0.3333, 0.3333, 0.5274], ["C", 0.5, 0.6667, 0.5274], ["C", 0.5, 0.1667, 0.5274], ["C", 0.6667, 0.5, 0.5274], ["C", 0.8333, 0.8333, 0.5274], ["C", 0.6667, 1.0, 0.5274], ["C", 0.8333, 0.3333, 0.5274], ["C", 0.0, 0.6667, 0.5274], ["C", 0.0, 0.1667, 0.5274], ["Si", 0.1667, 0.5, 0.4862], ["Si", 0.3333, 0.8333, 0.4862], ["Si", 0.1667, 1.0, 0.4862], ["Si", 0.3333, 0.3333, 0.4862], ["Si", 0.5, 0.6667, 0.4862], ["Si", 0.5, 0.1667, 0.4862], ["Si", 0.6667, 0.5, 0.4862], ["Si", 0.8333, 0.8333, 0.4862], ["Si", 0.6667, 1.0, 0.4862], ["Si", 0.8333, 0.3333, 0.4862], ["Si", 0.0, 0.6667, 0.4862], ["Si", 0.0, 0.1667, 0.4862], ["C", 0.1667, 0.6667, 0.4725], ["C", 0.3333, 0.0, 0.4725], ["C", 0.1667, 0.1667, 0.4725], ["C", 0.3333, 0.5, 0.4725], ["C", 0.5, 0.8333, 0.4725], ["C", 0.5, 0.3333, 0.4725], ["C", 0.6667, 0.6667, 0.4725], ["C", 0.8333, 0.0, 0.4725], ["C", 0.6667, 0.1667, 0.4725], ["C", 0.8333, 0.5, 0.4725], ["C", 0.0, 0.8333, 0.4725], ["C", 0.0, 0.3333, 0.4725], ["Si", 0.1667, 0.6667, 0.4315], ["Si", 0.3333, 0.0, 0.4315], ["Si", 0.1667, 0.1667, 0.4315], ["Si", 0.3333, 0.5, 0.4315], ["Si", 0.5, 0.8333, 0.4315], ["Si", 0.5, 0.3333, 0.4315], ["Si", 0.6667, 0.6667, 0.4315], ["Si", 0.8333, 0.0, 0.4315], ["Si", 0.6667, 0.1667, 0.4315], ["Si", 0.8333, 0.5, 0.4315], ["Si", 0.0, 0.8333, 0.4315], ["Si", 0.0, 0.3333, 0.4315], ["C", 1.0, 0.5, 0.4179], ["C", 0.1667, 0.8333, 0.4179], ["C", 0.0, 0.0, 0.4179], ["C", 0.1667, 0.3333, 0.4179], ["C", 0.3333, 0.6667, 0.4179], ["C", 0.3333, 0.1667, 0.4179], ["C", 0.5, 0.5, 0.4179], ["C", 0.6667, 0.8333, 0.4179], ["C", 0.5, 1.0, 0.4179], ["C", 0.6667, 0.3333, 0.4179], ["C", 0.8333, 0.6667, 0.4179], ["C", 0.8333, 0.1667, 0.4179], ["Si", 1.0, 0.5, 0.3768], ["Si", 0.1667, 0.8333, 0.3768], ["Si", 0.0, 0.0, 0.3768], ["Si", 0.1667, 0.3333, 0.3768], ["Si", 0.3333, 0.6667, 0.3768], ["Si", 0.3333, 0.1667, 0.3768], ["Si", 0.5, 0.5, 0.3768], ["Si", 0.6667, 0.8333, 0.3768], ["Si", 0.5, 1.0, 0.3768], ["Si", 0.6667, 0.3333, 0.3768], ["Si", 0.8333, 0.6667, 0.3768], ["Si", 0.8333, 0.1667, 0.3768], ["C", 0.1667, 0.6667, 0.3631], ["C", 0.3333, 0.0, 0.3631], ["C", 0.1667, 0.1667, 0.3631], ["C", 0.3333, 0.5, 0.3631], ["C", 0.5, 0.8333, 0.3631], ["C", 0.5, 0.3333, 0.3631], ["C", 0.6667, 0.6667, 0.3631], ["C", 0.8333, 0.0, 0.3631], ["C", 0.6667, 0.1667, 0.3631], ["C", 0.8333, 0.5, 0.3631], ["C", 0.0, 0.8333, 0.3631], ["C", 0.0, 0.3333, 0.3631], ["H", 0.1667, 0.6667, 0.3398], ["H", 0.3333, 0.0, 0.3398], ["H", 0.1667, 0.1667, 0.3398], ["H", 0.3333, 0.5, 0.3398], ["H", 0.5, 0.8333, 0.3398], ["H", 0.5, 0.3333, 0.3398], ["H", 0.6667, 0.6667, 0.3398], ["H", 0.8333, 0.0, 0.3398], ["H", 0.6667, 0.1667, 0.3398], ["H", 0.8333, 0.5, 0.3398], ["H", 0.0, 0.8333, 0.3398], ["H", 0.0, 0.3333, 0.3398], ["Si", 0.0057, 0.5012, 0.0001], ["Si", 0.1664, 0.8348, 0.0003], ["Si", 0.9982, 0.0023, 0.9991], ["Si", 0.1659, 0.3319, 0.0003], ["Si", 0.3381, 0.6685, 0.0004], ["Si", 0.333, 0.1675, 0.0004], ["Si", 0.5045, 0.5002, 0.9999], ["Si", 0.6675, 0.8336, 0.0003], ["Si", 0.4949, 0.0018, 0.9985], ["Si", 0.6664, 0.3321, 0.0013], ["Si", 0.8342, 0.6641, 0.9999], ["Si", 0.8316, 0.1654, 1.0], ["C", 0.1705, 0.6687, 0.0135], ["C", 0.3312, 0.0002, 0.014], ["C", 0.1663, 0.1671, 0.0135], ["C", 0.3354, 0.4993, 0.0129], ["C", 0.5012, 0.8367, 0.0128], ["C", 0.5005, 0.3339, 0.0142], ["C", 0.669, 0.667, 0.0135], ["C", 0.832, 0.9995, 0.0139], ["C", 0.6646, 0.1649, 0.0132], ["C", 0.8365, 0.4992, 0.0134], ["C", 0.9985, 0.8337, 0.0128], ["C", 0.0003, 0.3332, 0.0136], ["Si", 0.1676, 0.6672, 0.0546], ["Si", 0.3329, 0.9998, 0.0547], ["Si", 0.1664, 0.1666, 0.0545], ["Si", 0.3337, 0.4994, 0.0545], ["Si", 0.5001, 0.8345, 0.0543], ["Si", 0.4998, 0.3335, 0.0549], ["Si", 0.6674, 0.6667, 0.0546], ["Si", 0.833, 0.9997, 0.0546], ["Si", 0.6658, 0.1657, 0.0544], ["Si", 0.8342, 0.4998, 0.0547], ["Si", 0.9993, 0.8336, 0.0543], ["Si", 0.9999, 0.3333, 0.0546], ["C", 0.1667, 0.5, 0.0683], ["C", 0.3333, 0.8333, 0.0683], ["C", 0.1667, 1.0, 0.0683], ["C", 0.3333, 0.3333, 0.0683], ["C", 0.5, 0.6667, 0.0683], ["C", 0.5, 0.1667, 0.0683], ["C", 0.6667, 0.5, 0.0683], ["C", 0.8333, 0.8333, 0.0683], ["C", 0.6667, 1.0, 0.0683], ["C", 0.8333, 0.3333, 0.0683], ["C", 0.0, 0.6667, 0.0683], ["C", 0.0, 0.1667, 0.0683], ["Si", 0.1667, 0.5, 0.1095], ["Si", 0.3333, 0.8333, 0.1095], ["Si", 0.1667, 1.0, 0.1095], ["Si", 0.3333, 0.3333, 0.1095], ["Si", 0.5, 0.6667, 0.1095], ["Si", 0.5, 0.1667, 0.1095], ["Si", 0.6667, 0.5, 0.1095], ["Si", 0.8333, 0.8333, 0.1095], ["Si", 0.6667, 1.0, 0.1095], ["Si", 0.8333, 0.3333, 0.1095], ["Si", 0.0, 0.6667, 0.1095], ["Si", 0.0, 0.1667, 0.1095], ["C", 0.1667, 0.6667, 0.1232], ["C", 0.3333, 0.0, 0.1232], ["C", 0.1667, 0.1667, 0.1232], ["C", 0.3333, 0.5, 0.1232], ["C", 0.5, 0.8333, 0.1232], ["C", 0.5, 0.3333, 0.1232], ["C", 0.6667, 0.6667, 0.1232], ["C", 0.8333, 0.0, 0.1232], ["C", 0.6667, 0.1667, 0.1232], ["C", 0.8333, 0.5, 0.1232], ["C", 0.0, 0.8333, 0.1232], ["C", 0.0, 0.3333, 0.1232], ["Si", 0.1667, 0.6667, 0.1642], ["Si", 0.3333, 0.0, 0.1642], ["Si", 0.1667, 0.1667, 0.1642], ["Si", 0.3333, 0.5, 0.1642], ["Si", 0.5, 0.8333, 0.1642], ["Si", 0.5, 0.3333, 0.1642], ["Si", 0.6667, 0.6667, 0.1642], ["Si", 0.8333, 0.0, 0.1642], ["Si", 0.6667, 0.1667, 0.1642], ["Si", 0.8333, 0.5, 0.1642], ["Si", 0.0, 0.8333, 0.1642], ["Si", 0.0, 0.3333, 0.1642], ["C", 1.0, 0.5, 0.1778], ["C", 0.1667, 0.8333, 0.1778], ["C", 0.0, 0.0, 0.1778], ["C", 0.1667, 0.3333, 0.1778], ["C", 0.3333, 0.6667, 0.1778], ["C", 0.3333, 0.1667, 0.1778], ["C", 0.5, 0.5, 0.1778], ["C", 0.6667, 0.8333, 0.1778], ["C", 0.5, 1.0, 0.1778], ["C", 0.6667, 0.3333, 0.1778], ["C", 0.8333, 0.6667, 0.1778], ["C", 0.8333, 0.1667, 0.1778], ["Si", 1.0, 0.5, 0.2189], ["Si", 0.1667, 0.8333, 0.2189], ["Si", 0.0, 0.0, 0.2189], ["Si", 0.1667, 0.3333, 0.2189], ["Si", 0.3333, 0.6667, 0.2189], ["Si", 0.3333, 0.1667, 0.2189], ["Si", 0.5, 0.5, 0.2189], ["Si", 0.6667, 0.8333, 0.2189], ["Si", 0.5, 1.0, 0.2189], ["Si", 0.6667, 0.3333, 0.2189], ["Si", 0.8333, 0.6667, 0.2189], ["Si", 0.8333, 0.1667, 0.2189], ["C", 0.1667, 0.6667, 0.2326], ["C", 0.3333, 0.0, 0.2326], ["C", 0.1667, 0.1667, 0.2326], ["C", 0.3333, 0.5, 0.2326], ["C", 0.5, 0.8333, 0.2326], ["C", 0.5, 0.3333, 0.2326], ["C", 0.6667, 0.6667, 0.2326], ["C", 0.8333, 0.0, 0.2326], ["C", 0.6667, 0.1667, 0.2326], ["C", 0.8333, 0.5, 0.2326], ["C", 0.0, 0.8333, 0.2326], ["C", 0.0, 0.3333, 0.2326], ["H", 0.1667, 0.6667, 0.2559], ["H", 0.3333, 0.0, 0.2559], ["H", 0.1667, 0.1667, 0.2559], ["H", 0.3333, 0.5, 0.2559], ["H", 0.5, 0.8333, 0.2559], ["H", 0.5, 0.3333, 0.2559], ["H", 0.6667, 0.6667, 0.2559], ["H", 0.8333, 0.0, 0.2559], ["H", 0.6667, 0.1667, 0.2559], ["H", 0.8333, 0.5, 0.2559], ["H", 0.0, 0.8333, 0.2559], ["H", 0.0, 0.3333, 0.2559], ["Ta", 0.8193, 0.288, 0.7684], ["O", 0.8319, 0.6546, 0.6318], ["O", 0.6289, 0.1759, 0.7794], ["O", 0.1681, 0.826, 0.6312], ["O", 0.6271, 0.6814, 0.8254], ["Ta", 0.2208, 0.2877, 0.8279], ["Zr", 0.3309, 0.8894, 0.8161], ["O", 0.0323, 0.5174, 0.964], ["O", 0.2346, 0.4674, 0.8058], ["O", 0.9743, 0.8258, 0.6883], ["O", 0.6578, 0.3361, 0.9657], ["O", 0.2017, 0.8873, 0.8537], ["Zr", 0.607, 0.0106, 0.877], ["O", 0.4268, 0.3907, 0.825], ["O", 0.1481, 0.1803, 0.6848], ["O", 0.0465, 0.771, 0.8981], ["Zr", 0.9597, 0.1231, 0.6565], ["O", 0.4978, 0.313, 0.9186], ["O", 0.4853, 0.8352, 0.6799], ["O", 0.1551, 0.1782, 0.7954], ["O", 0.3502, 0.7085, 0.7302], ["O", 0.9893, 0.0298, 0.7406], ["O", 0.6615, 0.35, 0.6313], ["O", 0.3485, 0.6587, 0.9643], ["O", 0.9307, 0.5376, 0.8163], ["Ta", 0.1531, 0.484, 0.6598], ["O", 0.5548, 0.1075, 0.9082], ["O", 0.3347, 0.6742, 0.6314], ["O", 0.228, 0.6765, 0.8352], ["O", 0.2687, 0.1002, 0.7416], ["O", 0.0165, 0.3299, 0.682], ["Ta", 0.1881, 0.7256, 0.8753], ["Zr", 0.0957, 0.9868, 0.774], ["Zr", 0.9947, 0.6989, 0.6624], ["O", 0.8317, 0.5133, 0.6793], ["Ta", 0.4213, 0.1102, 0.9335], ["O", 0.9471, 0.7771, 0.75], ["Zr", 0.0314, 0.2121, 0.7202], ["O", 0.1135, 0.5941, 0.7748], ["O", 0.8209, 0.4615, 0.9163], ["Ta", 0.8747, 0.3425, 0.8912], ["O", 0.4754, 0.9826, 0.6304], ["Ta", 0.7974, 0.8598, 0.8315], ["O", 0.0069, 0.0332, 0.9052], ["O", 0.3379, 0.1696, 0.9653], ["Ta", 0.2011, 0.5044, 0.9375], ["O", 0.1485, 0.3364, 0.6314], ["O", 0.835, 0.6423, 0.9636], ["Ta", 0.3473, 0.8548, 0.6591], ["Ta", 0.5552, 0.7065, 0.9319], ["Ta", 0.5597, 0.5231, 0.7963], ["O", 0.4729, 0.0074, 0.9633], ["Ta", 0.951, 0.6385, 0.7793], ["O", 0.178, 0.3783, 0.741], ["Zr", 0.5267, 0.685, 0.6613], ["O", 0.7453, 0.9808, 0.8488], ["O", 0.9437, 0.307, 0.7983], ["O", 0.375, 0.8256, 0.8856], ["O", 0.5127, 0.3541, 0.7696], ["Ta", 0.6517, 0.4625, 0.9366], ["O", 0.1705, 0.6686, 0.6752], ["Zr", 0.3171, 0.1648, 0.6745], ["O", 0.8186, 0.1495, 0.9044], ["Zr", 0.9632, 0.1466, 0.9355], ["O", 0.3276, 0.1703, 0.632], ["Zr", 0.2726, 0.557, 0.7632], ["O", 0.9029, 0.9313, 0.798], ["O", 0.5269, 0.5095, 0.9639], ["O", 0.4345, 0.8365, 0.7822], ["O", 0.8511, 0.199, 0.7374], ["O", 0.3268, 0.5191, 0.6756], ["O", 0.0244, 0.5062, 0.8675], ["O", 0.4806, 0.5959, 0.771], ["O", 0.8344, 0.161, 0.6305], ["O", 0.9932, 0.0165, 0.9642], ["O", 0.8521, 0.4634, 0.7539], ["O", 0.0595, 0.3521, 0.9138], ["O", 0.0194, 0.5099, 0.6312], ["O", 0.6701, 0.6331, 0.9171], ["O", 0.5215, 0.514, 0.6328], ["O", 0.3682, 0.5508, 0.9166], ["O", 0.4946, 0.9929, 0.84], ["O", 0.743, 0.256, 0.8636], ["Ta", 0.444, 0.1591, 0.7614], ["O", 0.1048, 0.8214, 0.7953], ["O", 0.1527, 0.8255, 0.9646], ["Zr", 0.0128, 0.6801, 0.9381], ["O", 0.6641, 0.6448, 0.6827], ["O", 0.5117, 0.331, 0.6841], ["O", 0.1572, 0.3357, 0.9638], ["O", 0.8622, 0.0151, 0.6915], ["O", 0.9996, 0.0005, 0.6305], ["Ta", 0.0681, 0.4743, 0.8238], ["Ta", 0.1028, 0.9753, 0.8804], ["O", 0.4902, 0.0383, 0.734], ["O", 0.6074, 0.8501, 0.9063], ["O", 0.836, 0.1659, 0.9649], ["Ta", 0.5056, 0.8746, 0.7438], ["O", 0.6598, 0.8216, 0.9647], ["O", 0.9296, 0.8552, 0.8573], ["O", 0.2611, 0.023, 0.9098], ["O", 0.6556, 0.8238, 0.6307], ["O", 0.3356, 0.0623, 0.7938], ["O", 0.6671, 0.8538, 0.7355], ["Ta", 0.6609, 0.4751, 0.6616], ["O", 0.3116, 0.9774, 0.6814], ["Zr", 0.847, 0.8489, 0.7186], ["O", 0.081, 0.3251, 0.8469], ["O", 0.7577, 0.5982, 0.7892], ["O", 0.1555, 0.6317, 0.9165], ["O", 0.195, 0.1438, 0.8562]]}, "definitions": "The barrier for holes is the channel's valence edge less the insulator's, and that for electrons is the insulator's conduction edge less the channel's. By our own rule, the glass's valence edge passes over one filled level for every 20 anions, which in oxides usually puts it 0.2 to 0.7 eV under the highest, and with nitrogen can put it further. Its conduction edge passes over up to as many empty levels that are spread over fewer than ten atoms.", "run_times": ["r²SCAN and HSE06 on the channel's crystal (8 atoms): 8 s on 16 vCPUs (Intel Xeon).", "melt, quench and vibrations of the glass with PET-MAD, 6 runs (99 atoms): 1,758 to 2,033 s each on 4 vCPUs (AMD EPYC).", "r²SCAN relaxation of the glass in the DFT code, 6 runs (99 atoms): 160 to 727 s each on 16 vCPUs (AMD EPYC, Intel Xeon).", "levels of the glass in the DFT code, once with HSE06 and twice with dielectric-dependent PBE0, 6 runs (99 atoms): 276 to 419 s each on 16 vCPUs (AMD EPYC, Intel Xeon).", "melt and quench of the insulator on the channel with PET-MAD, 10 runs (279 atoms): 811 to 1,523 s each on 16 vCPUs (AMD EPYC).", "r²SCAN relaxation of the stack in the DFT code, 10 runs (375 atoms): 249 to 514 s each on 16 vCPUs (Intel Xeon)."]}